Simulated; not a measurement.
{"formula": "Bi2NiGaO6", "space_group": "R3", "property": "altermagnetism and spin splitting", "method": {"name": "r²SCAN+U (U = 2.4 eV on Ni)", "program": "dft", "known_error": "Its classing of a given order agreed with a second analysis for all 137 antiferromagnets in our tests, so it is as sure as the calculated order and structure."}, "notes": ["These values belong to the calculated collinear order, which may well not be the real one, and another order would have others.", "The values leave out spin–orbit coupling.", "The remaining notes are on the crystal's structure and ground state.", "In our tests on oxides of divalent Mn or Ni, the gap in r²SCAN with a U was mostly too narrow, by up to 1.8 eV.", "r²SCAN+U can choose the wrong magnetic order, or give one to a crystal that really has none."], "caution": "The crystal's structure or ground state is in some doubt; see the notes after the results.", "values": {"is_altermagnet": false, "largest_spin_moment_within_a_sphere_μB": 1.7}, "structure": {"cell": {"a": 5.507, "c": 13.96}, "sites": [["Bi", "3a", 0, 0, 0], ["Bi", "3a", 0, 0, 0.4935], ["Ni", "3a", 0, 0, 0.216], ["Ga", "3a", 0, 0, 0.7169], ["O", "9b", 0.0813, 0.7203, 0.2852], ["O", "9b", 0.0963, 0.3469, 0.7818]], "relaxed_in": "r²SCAN+U (U = 2.4 eV on Ni)", "starting_structure": "a calculated one from the Alexandria database"}, "ground_state": {"method": "r²SCAN+U", "program": "dft", "energy_above_hull_meV_per_atom": 91, "magnetic_order": "antiferromagnetic", "kind_of_order_is_decided_in_this_method": false}, "notes_on_the_results": {"notes": ["In the calculated order, spins are opposed in 2/3 of the Ni–Ni pairs at 5.51 Å and in 1/3 at 5.64 Å. The real crystal's pattern can be another.", "It isn't an altermagnet, since a translation takes one spin's atoms to the other's, which makes the two spins' bands the same at every k-point. None of the orders that were searched is one.", "The remaining notes are on the crystal's structure and ground state.", "The magnetic order is undecided, since the states that were compared may fill their orbitals differently."]}}